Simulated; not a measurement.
{"step": "SiI3CH2CHCH2* → CH2CHCH2* + SiI3*", "face": "NiSi₂(111)", "about": "Part of a network of reactions for the thermal atomic layer deposition of NiSi2 on itself. The slab was cut from the crystal at rev-vdW-DF2's lattice (a = 5.437 Å), and is 10.9 Å thick, with its lowest 50% of atoms held and Si outermost. In rev-vdW-DF2 it had the lowest surface energy of 18 endings of 9 low-index faces that aren't polar, each in its smallest cell, at chemical potentials midway between those of the film's equilibria with its two neighbouring solids. In rev-vdW-DF2's tests of this slab with Cl, CO and an adatom, a finer k-mesh than the energies' moved an energy of adsorption by up to 0.02 eV (2.5%), a wider cell (where the site was the same) by 0.009 eV (1.1%), and more held layers by 0.01 eV (1.2%), where the percentages are of those energies' mean size.", "method": "Plane-wave PAW DFT in our DFT code. rev-vdW-DF2 made the structures and vibrations, from starts that learned potentials proposed, and r²SCAN+rVV10, optB88-vdW and RPBE are single points on those structures. optB88-vdW is close kin to rev-vdW-DF2, so their agreement shows little, and RPBE has no dispersion, so it binds large fragments too weakly. A star marks what is adsorbed. Each fragment is alone in its cell on a clean face, where a film that grows is crowded and rough. Energies are electronic, with no zero-point energy unless they say so. The slab is Ni36Si72, with its lowest 54 atoms held, in a cell of 1.15 nm² by 30 Å, with a dipole correction. Its k-mesh is 2×2 shifted for structures and 3×3 shifted for energies, which are extrapolated from a Gaussian smearing of 0.2 eV. Each energy had a search for lower electronic states. rev-vdW-DF2's also tested for a magnet, and the other methods have spin only where it found one. Wavenumbers are with the slab held still, so by the reduced mass the stretch of a bond to one of its atoms is too low, by up to about half where that atom is much the lighter. Reactants and products are each at their lowest found, and apart, from runs that aren't among those timed here. For a metal complex that any cycle doses, a whole silane, H2, O2, O3 and N2O, that is only among the forms in which it lands from the gas. Free molecules and solids were relaxed in rev-vdW-DF2 too, in cells and meshes of their own, and each method has one cutoff for them and the slab. Atoms count as bonded within 1.22 times the sum of their covalent radii plus 0.1 Å, and hollows of different stacking aren't told apart.", "search": "The learned potential PET-MAD began 18 scans and 40 guesses with the bonds half made, and refined the lowest, which it also tried at 24 other places. Another learned potential climbed from 32 copies of the lowest tops. DFT tried 3 of the lowest paths, and a lower one may exist. Moves between sites and conformers are taken to be faster than the step. One calculator jumped between all these structures, which is the likely cause of any warning on its trajectory's energy.", "known_errors": ["Against 15 barriers of small molecules on Ru, Rh, Ir and NiAl, derived from measurements (three are those of functionals that match molecular beams, one of them RPBE), the mean absolute error was 0.41 eV (46% of the mean size) in rev-vdW-DF2, 0.50 (55%) in r²SCAN+rVV10, 0.35 (39%) in optB88-vdW and 0.16 (18%) in RPBE. On average rev-vdW-DF2 put the 7 from the gas 0.56 eV (77%) too low, the 5 splittings on the surface 0.29 eV (31%) too low and the 3 recombinations 0.28 eV (22%) too high. In rev-vdW-DF2, 29 differences between them of over 0.2 eV (0.87 on average) were 58% off, and 86% had the right sign. So rev-vdW-DF2 missed our pass mark (0.2 eV and 25%, with differences under 50% off and 85% right in sign). RPBE met it. Trends between faces are barely tested. No measured case had a halogen, a precursor or a large ligand, or was on Mo or a silicide.", "A random 162 steps were searched again on PET-MAD alone, about three times as hard and from another seed. In rev-vdW-DF2 its top was over 0.1 eV lower (about 14% of a typical barrier) in 24, and that much higher in 11. Only 10 of the lower ones were converged saddles that lead to the products, and those were at most 0.5 eV lower.", "As a test of the program alone, VASP made r²SCAN+rVV10 single points on the same structures for 1099 steps of smaller fragments without spin. Its barriers differed from our DFT code's by a mean 0.004 eV (0.6% of their mean size), and by at most 0.03."], "outcome": "On the lowest proposed path DFT couldn't converge this step's saddle, so the barrier is only an estimate, which may be too high or too low. The top is no stationary point: DFT relaxed it with its reacting coordinates held where PET-MAD's path was highest, and with springs on any other bond within the adsorbate that was about to part. Its distances from the slab were held too, as a first relaxation slid away from that point or was otherwise unsound. ", "reaction_energy_eV": {"rev-vdW-DF2": -0.7, "r²SCAN+rVV10": -0.73, "optB88-vdW": -0.71, "RPBE": -0.56, "range": "0.17 eV, 25% of their mean size (0.03 eV without RPBE)", "signs": "agree"}, "in_rev-vdW-DF2": {"apart": {"SiI3CH2CHCH2*": "C to 1 Si (×2)", "CH2CHCH2*": "C to 1 Si (×3)", "SiI3*": "Si to 1 Si"}, "at_the_top": {"bonds_to_the_slab_Å": {"C1–Si(s)": [1.91], "I10–Si(s)": [2.83], "I11–Si(s)": [3.04]}, "own_bonds_Å": {"C1–C4": 1.49, "C4–C6": 1.37, "C6–Si9": 2.39, "Si9–I10": 2.7, "Si9–I11": 2.63, "Si9–I12": 2.6}, "bader_charge_e": -0.88, "bader_charges_e": {"C1": -0.64, "C4": -0.03, "C6": -0.14, "Si9": 0.85, "I10": -0.31, "I11": -0.34, "I12": -0.43}, "work_function_eV": {"clean": 4.74, "with_it": 5.14}, "largest_move_of_a_slab_atom_Å": 0.06, "wavenumbers_cm-1": "62i 7 18 23 27 32 45 52 65 69 75 145 204 232 242 263 307 329 588 610 730 868 902 966 1058 1094 1152 1259 1340 1378 1511 2848 2950 3012 3018 3097", "structure_Å": "C1 0.00 0.00 1.94; H2 -0.39 0.96 2.32; H3 -0.84 -0.72 2.00; C4 1.16 -0.48 2.75; H5 1.90 -1.12 2.26; C6 1.33 -0.18 4.08; H7 0.51 0.27 4.64; H8 2.06 -0.75 4.66; Si9 2.70 1.76 4.36; I10 1.59 3.64 2.79; I11 4.74 0.93 2.91; I12 4.02 3.23 6.05; Si(s) 0.27 0.14 0.06; Si(s) 2.20 3.42 0.04; Si(s) 4.11 0.16 0.03"}}, "notes": ["SiI3CH2CHCH2* is taken as it lands from the gas, with no full bond from its Si to the slab. A form with one may be much lower, and may be the one in which it lands on another face.", "In RPBE the reactant lies above the free molecule at this structure, so that method's rates here mean little."], "run_times": ["a search for a fragment's poses with the learned potential PET-MAD (120 atoms): 1,182 s on 16 vCPUs (Intel Xeon).", "a search for a step's saddles with the learned potential PET-MAD (120 atoms): 4,168 s on 16 vCPUs (Intel Xeon).", "rev-vdW-DF2 search for a saddle and its ends in our DFT code, with the learned potential PET-MAD choosing the steps, 3 runs (120 atoms): 3,585 to 6,986 s each on 16 vCPUs (AMD EPYC, Intel Xeon).", "rev-vdW-DF2 relaxation of a slab in our DFT code (108 atoms): 33 s on 16 vCPUs (AMD EPYC).", "rev-vdW-DF2 single point on a slab in our DFT code, with a search for lower electronic states, 3 runs (108 to 120 atoms): 26 to 679 s each on 16 vCPUs (AMD EPYC).", "r²SCAN+rVV10 single point on a slab in our DFT code, with a search for lower electronic states, 2 runs (108 to 120 atoms): 154 to 476 s each on 16 vCPUs (AMD EPYC, Intel Xeon).", "optB88-vdW single point on a slab in our DFT code, with a search for lower electronic states, 2 runs (108 to 120 atoms): 47 to 57 s each on 16 vCPUs (AMD EPYC).", "RPBE single point on a slab in our DFT code, with a search for lower electronic states, 2 runs (108 to 120 atoms): 34 to 53 s each on 16 vCPUs (AMD EPYC).", "searches for saddles and their ends with a learned potential, and not DFT (120 atoms): 39 s on one shared H100.", "rev-vdW-DF2 relaxation of a held top in our DFT code, with the learned potential PET-MAD choosing the steps, 2 runs (120 atoms): 82 to 297 s each on 16 vCPUs (AMD EPYC, Intel Xeon).", "rev-vdW-DF2 force constants of an adsorbate by finite differences in our DFT code, 2 runs (120 atoms): 871 to 894 s each on 16 vCPUs (AMD EPYC, Intel Xeon)."]}